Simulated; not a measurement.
{"material": "amorphous Si₆₉Zr₁₆Al₁₅ oxide", "nominal_atomic_percent": {"Al": 5.13, "O": 65.81, "Si": 23.59, "Zr": 5.47}, "how_its_cells_were_made": "The learned potential PET-MAD-S 1.6 cooled 6 melts of about 100 atoms (starting temperature 4000 to 4500 K) at 87 to 98 K/ps, with its pressure corrected to DFT's, to 45% of their starting temperature, and then to 300 K in a few ps. VASP, in r²SCAN+rVV10 without spin, then relaxed each glass's atoms and volume at 0 K. Springs kept the hot anions from pairing. So fast a quench leaves more disorder than a real glass has, and the composition may really crystallise or unmix.", "cell": "Number 1 of 6. One cell's values scatter about the glass's.", "atoms_in_the_cell": {"Al": 6, "O": 67, "Si": 24, "Zr": 5}, "structure": {"method": "A learned potential's quench, last relaxed in r²SCAN+rVV10 by our DFT code.", "cubic_cell_side_angstrom": 11.344, "positions_angstrom": {"Al": [[1.39, 1.71, 6.5], [6.78, 2.51, 10.44], [11.23, 3.23, 9.06], [10.57, 9.66, 4.4], [4.84, 0.65, 0.83], [0.65, 1.05, 0.37]], "O": [[3.41, 2.53, 3.15], [3.55, 1.76, 0.73], [7.02, 10.61, 4.1], [1.3, 2.7, 8.02], [5.76, 10.84, 6.76], [4.72, 10.8, 2.22], [10.84, 7.44, 9.93], [3.07, 6.97, 0.31], [3.17, 10.32, 4.53], [10.13, 3.8, 1.31], [6.71, 9.88, 0.3], [2.31, 2.73, 5.49], [11.03, 1.62, 6.23], [1.16, 2.52, 1.55], [3.09, 4.33, 1.23], [7.81, 5.19, 1.74], [6.47, 9.89, 9.06], [10.69, 2.58, 3.48], [11.15, 9.07, 2.89], [7.83, 1.61, 4.03], [2.22, 0.2, 6.67], [8.22, 11.02, 1.96], [0.59, 0.02, 1.82], [5.73, 3.34, 9.38], [5.63, 6.14, 2.92], [3.01, 6.73, 3.35], [0.84, 4.72, 2.88], [4.53, 4.93, 7.5], [4.85, 8.46, 7.61], [8.01, 3.37, 11.23], [4.81, 5.77, 9.97], [9.32, 5.68, 11.03], [7.25, 8.72, 6.7], [6.41, 1.25, 0.33], [9.14, 4.11, 5.59], [4.34, 4.31, 4.92], [0.21, 9.78, 9.09], [0.45, 9.08, 0.44], [4.5, 10.87, 10.76], [9.52, 0.03, 8.1], [3.26, 1.25, 9.19], [2.48, 8.85, 6.64], [7.99, 6.06, 4.17], [9.7, 11.25, 4.25], [9.34, 8.64, 5.07], [2.4, 9.43, 2.14], [4.8, 8.6, 3.3], [4.96, 8.26, 10.54], [2.95, 7.4, 9.0], [6.67, 4.88, 6.09], [9.59, 8.75, 7.69], [7.45, 7.84, 2.34], [1.79, 11.27, 10.87], [11.28, 4.88, 9.44], [10.18, 0.89, 11.34], [4.85, 1.82, 5.19], [7.96, 1.61, 6.78], [9.71, 2.65, 8.55], [0.59, 10.0, 5.35], [7.75, 1.24, 9.52], [8.7, 6.54, 6.61], [9.48, 9.74, 10.24], [3.15, 3.85, 9.48], [0.48, 5.98, 0.48], [3.15, 9.97, 8.89], [4.86, 6.72, 5.36], [0.97, 2.38, 10.33]], "Si": [[8.74, 1.45, 8.21], [7.25, 6.26, 2.77], [6.09, 9.45, 7.5], [3.88, 7.04, 10.31], [8.16, 5.37, 5.63], [3.66, 2.86, 4.71], [8.75, 8.14, 6.45], [5.65, 9.66, 10.43], [3.02, 11.17, 9.9], [5.1, 5.23, 6.01], [2.29, 2.53, 9.33], [4.61, 4.45, 9.06], [2.82, 2.83, 1.69], [0.79, 9.8, 1.88], [8.81, 4.5, 0.66], [10.86, 5.94, 10.56], [2.08, 10.2, 5.81], [3.29, 8.62, 8.0], [4.51, 6.95, 3.78], [10.01, 9.97, 8.6], [8.32, 0.15, 3.52], [11.34, 3.49, 2.35], [3.62, 9.82, 3.08], [11.06, 8.92, 10.42]], "Zr": [[8.48, 0.13, 11.25], [9.68, 2.28, 5.1], [6.44, 0.86, 5.57], [6.58, 9.53, 2.34], [2.04, 5.94, 1.72]]}}, "density": {"method": "The volume that VASP's r²SCAN+rVV10 gave after the learned potential's quench.", "known_error": "It was 4% from the measured density (root mean square) in 45 oxide glasses and dense films.", "g_per_cm3": 2.69}, "thermal_conductivity": {"method": "Calculated by the harmonic theory of Allen and Feldman, in r²SCAN+rVV10 without spin, by our plane-wave PAW DFT code. That relaxed the cell's atoms again at its volume, to 0.003 eV/Å, and found its force constants by perturbation theory, at 500 eV and Γ. They were interpolated to 4×4×4 wavevectors, with the long-ranged forces of the Born charges. A mode's diffusivity sums its couplings to the others by the heat flux, and we gave that sum's delta function a Gaussian's standard deviation of 1.4 meV, which is four spacings of the lower half of the modes. The modes have Bose–Einstein statistics, and the structure is frozen at every temperature. Anharmonicity, the long free paths of sound waves, any electrons' heat and a film's interfaces are left out.", "known_error": "It usually reads low, and it failed its check on films. For about 55 bulk oxide glasses at room temperature, it gave a median 0.8 of the measured value, and 0.65 to 1.1 for eight in ten. About a quarter of those were measured as diffusivities, which we multiplied by our own heat capacities. For 19 oxide and nitride films the median was 0.8 too, but that range was 0.5 to 1.6, and it predicted the changes between one laboratory's films no better than assuming none. In–Zn and In–Ga–Zn oxides read 0.45 to 0.75, and no oxide of Hf or Zr could be checked. Other temperatures are nearly unchecked, and the cold values can be much lower still, as Si₃N₄'s was at 100 K.", "at_300_k_w_per_m_k": 0.854, "along_x_y_and_z_at_300_k_w_per_m_k": [0.866, 0.874, 0.822], "by_temperature_w_per_m_k": {"100 K": 0.445, "150 K": 0.606, "200 K": 0.716, "250 K": 0.795, "300 K": 0.854, "400 K": 0.934, "500 K": 0.984, "600 K": 1.02}}, "dielectric_response": {"method": "Perturbation theory in r²SCAN+rVV10 by our DFT code, on a shifted 2×2×2 mesh, with the ions' part from the harmonic modes at Γ. One soft mode can dominate that part in a cell.", "known_error": "These weren't themselves checked against measurements. In 356 oxide cells both constants were a median 2% above those of a method in VASP, whose static constant erred by about 25% against measured oxides. That one was 1.6 to 1.8 times too high for five of nine films with much La or Zr, and only 0.4 to 0.6 of the four highest measured constants, those of Nb₂O₅, SrTa₂O₆, LaLuO₃ and a bismuth borate.", "electronic_dielectric_constant": 2.48, "static_dielectric_constant": 5.41, "mean_born_charges_e": {"Al": 2.78, "O": -1.75, "Si": 3.3, "Zr": 4.31}}, "run_times": ["r²SCAN+rVV10 relaxation, perturbation theory with a field and Allen–Feldman sums in our DFT code (102 atoms): 454 s on 16 vCPUs (AMD EPYC)."]}